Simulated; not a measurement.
{"material": "amorphous SiO₂/largely crystalline HfO₂ with an oxide layer of 75% Y and 25% Tl", "family": "dipole layers between amorphous silica and largely crystalline hafnia", "design": {"dopant": "Tl", "codopant": "Y", "share": 75}, "added_cations_1e14_per_cm2": {"Tl": 1.81, "Y": 5.44}, "method": "Learned potentials made this structure. NEP89 quenched the two films, and PET-MAD relaxed them, and then, with every mass set to 25 u, melted the middle of the stack at 5000 K, held it at 3200 K for 4.5 ps, cooled it to 1400 K in 9 ps and then to 100 K, and relaxed it. r²SCAN at 500 eV (PAW, Γ point, dipole correction) then relaxed it for up to 12 steps, towards 0.12 eV/Å. Atoms tagged 0 stayed where the potentials put them, and those tagged 2 moved as one body. The undoped stacks' and crystalline oxides' values were calculated beforehand in the DFT code, with the same PAW files. A threshold shift is the vacuum step of a blank, which is the same stack with a layer of HfO₂, less this stack's.", "check_against_measurements": "This method missed its check: for six elements, differences between mean shifts were 0.32 V off, where 0.25 was allowed and predicting no change gives 0.44. That supports a large change's direction, and not its size. The other quantities are unchecked. No measured shift was compared for Tl. Measured with Y alone, in other stacks: −0.14 V for 0.1 nm of its oxide, and −0.22 V for 0.7 nm (Zheng et al., IEEE Transactions on Electron Devices, 2022).", "limits": "There is no silicon channel, gate metal or fixed charge, and the layer was put at the interface by hand. The potentials have no explicit long-range electrostatics. PET-MAD's energies favour large dipoles more than r²SCAN's do, so it probably exaggerates differences between layers. The slab's free faces can set its gap. The melt's height is fixed by an assumed volume for each oxide, which the added thickness mostly repeats.", "note": "This is one small glass. Its step scatters from glass to glass by 0.6 to 1.2 V, depending on the layer, so only the mean of many is a prediction. A state's shares are as the DFT code divides it among the atoms, and another division would give other shares.", "zero_of_the_shifts": "The blank only adds HfO₂ to HfO₂, which should shift nothing, yet its vacuum step lies 0.26 ± 0.05 V from that of the stack with no layer, for an unknown cause. So the zero of these shifts is unsure by about that much, and those from the blank were mostly more negative than the measured ones.", "threshold_shift_of_all_cells_V": {"mean": -0.614, "standard_error": 0.071, "cells": 126, "mean_from_the_stack_with_no_layer": -0.345}, "r2SCAN": {"vacuum_step_hafnia_less_silica_eV": 1.198, "slab_gap_eV": 2.368, "highest_filled_state_shares": {"O": 0.94, "Si": 0.0, "Hf": 0.06, "Y": 0.0, "Tl": 0.0}, "lowest_empty_state_shares": {"O": 0.42, "Si": 0.11, "Hf": 0.0, "Y": 0.01, "Tl": 0.47}, "threshold_shift_V": -1.652, "largest_force_left_eV_per_angstrom": 0.519, "dopants": {"Tl": {"effective_coordination_number": 3.25, "oxygen_bond_angstrom": 2.668, "share_of_its_oxygens_on_Si": 1.0, "share_of_its_oxygens_on_Hf": 0.0}, "Y": {"effective_coordination_number": 4.94, "oxygen_bond_angstrom": 2.261, "share_of_its_oxygens_on_Si": 0.48, "share_of_its_oxygens_on_Hf": 0.68}}, "Si_O_Si_bridges": 41, "oxygens_on_one_Si": 14, "O_O_bonds": 0}, "structure_from_the_learned_potentials": {"cell_angstrom": [10.5, 10.5, 30.0], "elements": "O O Si Si Si O O O Si O O Si O O Si O Si O Si Si O O O O O Si O Si O O O O Si O Si Si O O Si O O O O Si O O O O O O Si O O Si O O O O O O Si O Si O Si Si O O O Si Si O O O O O O O Hf O O Hf O Hf O Hf Hf O Hf O Hf Hf O O Hf O O O Hf O O O O O O Hf O O Hf O O Hf O O Hf O Hf O Hf O Hf Hf Hf O Hf O Hf O O O Hf O O O O O O O O O Hf O O Hf O O Y Tl O O O O Y Y Y O O Y O O Y Tl", "tags": "111000111001100110111010000111100000001000100111101011110011111010111000221111211121221112211211222122211221112111112111122122111212121122111112111111111111111111", "positions_angstrom": [[4.514, 9.498, 12.338], [9.761, 1.026, 10.666], [1.432, 6.719, 11.339], [5.177, 0.056, 7.177], [10.236, 8.836, 7.563], [8.065, 0.122, 8.876], [8.959, 0.749, 14.066], [0.511, 1.879, 12.855], [0.082, 2.333, 11.364], [1.141, 4.42, 7.956], [4.697, 5.555, 5.996], [10.209, 1.84, 14.289], [7.245, 10.498, 18.849], [2.021, 5.082, 5.592], [1.091, 3.98, 6.39], [2.115, 8.107, 11.857], [3.284, 7.967, 15.945], [6.965, 6.523, 7.14], [9.21, 10.17, 9.992], [4.583, 4.112, 9.568], [1.318, 6.523, 9.733], [5.476, 10.496, 8.74], [8.326, 6.827, 9.606], [4.266, 1.364, 6.778], [8.49, 2.088, 7.147], [3.159, 6.142, 6.122], [2.283, 10.496, 5.806], [3.72, 0.524, 12.389], [0.686, 1.334, 15.436], [1.455, 2.477, 10.425], [7.873, 6.833, 12.271], [9.384, 10.019, 6.767], [2.674, 8.983, 6.32], [4.204, 9.258, 6.898], [2.622, 1.268, 6.79], [8.585, 3.684, 6.803], [8.774, 4.814, 7.984], [2.877, 6.382, 7.709], [2.703, 1.719, 9.728], [6.706, 0.15, 6.571], [2.934, 7.616, 5.438], [1.292, 8.655, 7.152], [6.129, 1.715, 17.017], [8.154, 0.487, 7.298], [1.854, 2.555, 6.212], [8.65, 9.044, 11.071], [4.084, 2.574, 9.342], [4.661, 8.576, 16.571], [3.158, 4.8, 9.644], [9.471, 7.399, 7.37], [4.03, 5.236, 12.253], [7.084, 4.106, 6.213], [5.0, 4.427, 11.098], [8.434, 0.013, 15.418], [4.57, 1.7, 13.021], [3.501, 8.122, 14.29], [10.009, 3.853, 5.957], [5.543, 4.683, 8.36], [4.784, 6.625, 12.464], [10.299, 6.795, 11.688], [8.803, 7.382, 11.078], [2.381, 5.565, 11.986], [3.046, 8.838, 12.955], [2.164, 1.002, 8.35], [4.71, 2.939, 14.176], [2.068, 5.464, 8.773], [8.661, 1.142, 16.611], [3.314, 0.698, 10.83], [2.468, 10.352, 13.199], [8.352, 6.4, 8.002], [6.032, 5.204, 6.886], [10.206, 9.215, 9.143], [9.342, 3.213, 22.917], [1.836, 10.073, 22.298], [9.18, 1.251, 20.761], [4.98, 4.365, 17.37], [3.355, 6.374, 16.199], [2.72, 3.396, 18.511], [3.278, 8.474, 22.747], [5.351, 9.08, 19.814], [7.781, 4.359, 20.918], [8.654, 7.235, 16.149], [9.92, 8.557, 24.562], [5.99, 3.633, 21.603], [1.866, 1.478, 24.223], [3.047, 1.437, 22.56], [1.167, 6.857, 20.43], [4.993, 5.649, 21.522], [4.309, 2.488, 17.369], [4.096, 3.255, 22.713], [8.653, 1.294, 22.713], [0.427, 0.056, 20.454], [7.833, 5.441, 16.973], [6.777, 4.629, 23.458], [5.921, 10.29, 21.629], [1.768, 1.607, 20.834], [9.732, 6.907, 22.676], [7.179, 7.62, 24.488], [5.904, 6.493, 23.537], [7.59, 8.922, 20.956], [9.847, 10.048, 22.422], [1.471, 3.429, 22.424], [1.947, 8.525, 24.377], [6.709, 1.77, 21.911], [9.773, 7.129, 17.867], [0.593, 6.8, 24.137], [1.69, 6.689, 22.438], [6.874, 10.058, 15.319], [8.528, 8.601, 19.151], [10.332, 5.18, 20.54], [1.859, 4.904, 24.446], [3.57, 9.97, 19.573], [5.108, 3.466, 19.866], [10.407, 8.396, 20.311], [6.027, 10.113, 17.262], [9.999, 6.222, 15.028], [8.686, 5.117, 22.678], [5.091, 6.564, 18.937], [1.147, 3.402, 19.813], [3.851, 2.461, 15.458], [8.827, 5.062, 18.986], [2.99, 5.05, 22.738], [0.478, 3.262, 24.118], [4.162, 0.397, 17.871], [8.349, 8.416, 23.083], [9.862, 1.296, 24.405], [3.955, 4.965, 19.28], [1.718, 10.04, 18.94], [8.073, 3.278, 18.414], [7.346, 10.21, 23.081], [6.081, 7.275, 20.544], [9.883, 5.087, 24.458], [9.374, 9.221, 15.776], [5.363, 8.265, 22.3], [7.377, 6.73, 22.145], [2.172, 6.439, 18.774], [3.908, 6.64, 23.798], [4.274, 10.397, 22.985], [7.77, 6.713, 19.553], [4.301, 0.838, 20.763], [8.676, 1.436, 18.756], [2.922, 8.25, 20.778], [2.52, 4.91, 20.721], [0.654, 10.146, 24.011], [9.742, 10.108, 18.611], [6.93, 6.974, 15.004], [0.704, 10.328, 16.965], [4.879, 8.324, 9.519], [0.191, 1.868, 18.867], [9.788, 3.716, 11.526], [9.422, 3.286, 14.559], [3.953, 4.205, 13.475], [7.59, 3.244, 16.196], [1.116, 6.066, 16.974], [9.319, 5.06, 13.264], [1.835, 8.505, 16.354], [6.232, 3.314, 14.48], [5.662, 6.401, 16.856], [7.261, 8.31, 17.463], [0.132, 4.485, 18.154], [6.187, 7.932, 13.355], [6.376, 1.444, 10.439]]}, "structure_after_r2SCAN": {"cell_angstrom": [10.5, 10.5, 30.0], "elements": "O O Si Si Si O O O Si O O Si O O Si O Si O Si Si O O O O O Si O Si O O O O Si O Si Si O O Si O O O O Si O O O O O O Si O O Si O O O O O O Si O Si O Si Si O O O Si Si O O O O O O O Hf O O Hf O Hf O Hf Hf O Hf O Hf Hf O O Hf O O O Hf O O O O O O Hf O O Hf O O Hf O O Hf O Hf O Hf O Hf Hf Hf O Hf O Hf O O O Hf O O O O O O O O O Hf O O Hf O O Y Tl O O O O Y Y Y O O Y O O Y Tl", "tags": "111000111001100110111010000111100000001000100111101011110011111010111000221111211121221112211211222122211221112111112111122122111212121122111112111111111111111111", "positions_angstrom": [[4.366, 9.149, 12.29], [9.747, 0.948, 10.647], [1.245, 6.566, 11.302], [5.177, 0.056, 7.177], [10.236, 8.836, 7.563], [8.065, 0.122, 8.876], [9.025, 0.019, 13.809], [0.483, 1.621, 12.843], [0.06, 2.194, 11.398], [1.141, 4.42, 7.956], [4.697, 5.555, 5.996], [10.107, 1.252, 14.18], [6.966, 9.732, 18.602], [2.021, 5.082, 5.592], [1.091, 3.98, 6.39], [1.992, 7.973, 11.61], [3.218, 7.193, 15.629], [6.965, 6.523, 7.14], [9.177, 10.111, 9.992], [4.566, 4.096, 9.572], [1.155, 6.389, 9.691], [5.476, 10.496, 8.74], [8.248, 6.832, 9.563], [4.266, 1.364, 6.778], [8.49, 2.088, 7.147], [3.159, 6.142, 6.122], [2.283, 10.496, 5.806], [3.697, 0.226, 12.304], [0.535, 0.717, 15.35], [1.45, 2.393, 10.488], [7.634, 6.794, 12.12], [9.384, 10.019, 6.767], [2.674, 8.983, 6.32], [4.204, 9.258, 6.898], [2.622, 1.268, 6.79], [8.585, 3.684, 6.803], [8.774, 4.814, 7.984], [2.877, 6.382, 7.709], [2.694, 1.667, 9.752], [6.706, 0.15, 6.571], [2.934, 7.616, 5.438], [1.292, 8.655, 7.152], [5.927, 0.763, 16.455], [8.154, 0.487, 7.298], [1.854, 2.555, 6.212], [8.57, 9.006, 11.024], [4.003, 2.585, 9.314], [4.826, 7.626, 15.817], [3.207, 4.898, 9.649], [9.471, 7.399, 7.37], [3.797, 4.936, 12.3], [7.084, 4.106, 6.213], [4.932, 4.284, 11.131], [8.498, -0.857, 15.081], [4.661, 1.318, 12.947], [2.859, 7.693, 14.097], [10.009, 3.853, 5.957], [5.543, 4.683, 8.36], [4.597, 6.211, 12.79], [10.148, 6.75, 11.64], [8.687, 7.343, 11.071], [2.197, 5.403, 11.946], [2.828, 8.589, 12.836], [2.164, 1.002, 8.35], [4.461, 2.554, 14.093], [2.068, 5.464, 8.773], [8.491, 0.162, 16.366], [3.34, 0.568, 10.76], [2.385, 10.154, 13.082], [8.352, 6.4, 8.002], [6.032, 5.204, 6.886], [10.206, 9.215, 9.143], [9.147, 2.156, 22.58], [1.641, 9.017, 21.961], [9.103, 0.304, 20.472], [4.874, 3.386, 17.135], [3.242, 5.578, 15.75], [2.579, 2.393, 18.213], [3.084, 7.417, 22.41], [5.257, 8.001, 19.442], [7.584, 3.316, 20.573], [8.683, 6.425, 15.997], [9.726, 7.501, 24.225], [5.806, 2.55, 21.239], [1.672, 0.422, 23.886], [2.853, 0.381, 22.223], [1.077, 5.783, 20.07], [4.797, 4.574, 21.045], [4.161, 1.535, 17.146], [3.901, 2.199, 22.376], [8.458, 0.238, 22.375], [0.304, -0.958, 20.24], [7.761, 4.523, 16.718], [6.582, 3.573, 23.12], [5.733, 9.224, 21.278], [1.572, 0.61, 20.542], [9.538, 5.851, 22.339], [6.984, 6.564, 24.151], [5.709, 5.437, 23.2], [7.442, 7.888, 20.636], [9.652, 8.992, 22.085], [1.276, 2.373, 22.086], [1.753, 7.469, 24.04], [6.515, 0.7, 21.529], [9.773, 6.109, 17.666], [0.398, 5.743, 23.8], [1.495, 5.633, 22.101], [6.957, 9.133, 14.89], [8.524, 7.526, 18.975], [10.182, 4.128, 20.216], [1.664, 3.848, 24.109], [3.452, 8.804, 19.124], [4.922, 2.329, 19.493], [10.306, 7.339, 20.045], [6.024, 9.255, 16.922], [10.05, 5.409, 14.862], [8.491, 4.061, 22.341], [5.002, 5.567, 18.488], [0.994, 2.376, 19.512], [3.594, 1.876, 15.27], [8.698, 4.046, 18.672], [2.795, 3.994, 22.401], [0.284, 2.205, 23.78], [4.107, -0.649, 17.486], [8.154, 7.36, 22.746], [9.668, 0.24, 24.068], [3.858, 3.993, 18.996], [1.565, 9.094, 18.757], [7.918, 2.28, 18.112], [7.151, 9.154, 22.744], [5.93, 6.221, 20.177], [9.688, 4.031, 24.121], [9.46, 8.372, 15.444], [5.168, 7.209, 21.963], [7.172, 5.679, 21.8], [2.129, 5.354, 18.418], [3.714, 5.584, 23.461], [4.079, 9.341, 22.648], [7.638, 5.694, 19.217], [4.043, -0.344, 20.374], [8.552, 0.453, 18.514], [2.771, 7.146, 20.426], [2.336, 3.887, 20.384], [0.46, 9.09, 23.674], [9.562, 9.114, 18.352], [7.208, 5.963, 14.636], [0.636, 9.592, 16.822], [5.002, 8.285, 9.575], [0.09, 0.856, 18.466], [9.658, 3.5, 11.588], [9.099, 2.56, 14.443], [3.566, 3.672, 13.286], [7.405, 2.358, 15.976], [1.066, 4.934, 16.632], [8.812, 4.53, 13.371], [2.054, 7.852, 16.499], [5.9, 3.16, 14.499], [5.588, 5.303, 16.388], [7.32, 7.495, 17.156], [-0.001, 3.467, 17.823], [6.124, 7.466, 13.576], [6.393, 1.474, 10.51]]}, "run_times": ["melt and quench of 2 cells with the learned potential PET-MAD, 64 runs (162 atoms): 1,993 to 5,493 s each on 4 vCPUs (AMD EPYC, Intel Xeon).", "r²SCAN relaxation, 126 runs (162 atoms): 98 to 1,571 s each on 16 vCPUs (AMD EPYC, Intel Xeon).", "HSE06 single point, 3 runs (162 atoms): 834 to 1,563 s each on 16 vCPUs (Intel Xeon)."]}